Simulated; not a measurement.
{"formula": "CaPo", "space_group": "Fm-3m", "property": "large polarons", "method": {"name": "r²SCAN+rVV10, by Fröhlich's model and Feynman's solution of it, from the band masses, the Born charges and the vibrations at Γ, with the response to a field in r²SCAN", "program": "dft", "known_error": "In our tests on six simple semiconductors and halides, the electrons' coupling lay within 20% of the value that follows from measurements in five (listed by Devreese, arXiv:cond-mat/0004497) and was half of it in CuCl (whose measured phonon we took from memory), and holes, edges of d or f bands and compounds of Pb, Bi or Po weren't tested."}, "notes": ["Spin–orbit coupling is left out. Where an edge is made of the levels of Po, other than s levels, it can change that carrier's mass severalfold, and the other values change with the mass.", "Masses are in electron masses, at the polar phonons' energy from each band edge, and α is the Fröhlich coupling. The model leaves out short-range forces, which can trap a carrier whatever its α.", "The remaining notes are on the crystal's structure and ground state.", "Nearly all the compounds of Po from which the hull is built are copies of like elements' compounds, so a missing competing phase is likelier than usual.", "Without spin–orbit coupling, the gap in r²SCAN+rVV10 of a compound of Pb, Bi or Po can be far wider than the real one, as it is in PbTe and Bi₂Te₃.", "With spin–orbit coupling a gap in r²SCAN+rVV10 is usually too narrow, so it needn't be nearer the real one than the gap without."], "structure": {"cell": {"a": 6.502}, "sites": [["Ca", "4a", 0, 0, 0], ["Po", "4b", 0.5, 0.5, 0.5]], "relaxed_in": "r²SCAN+rVV10", "starting_structure": "a calculated one from the Materials Cloud three-dimensional crystals database, as copied in the data set Massive Atomic Diversity"}, "values": {"electron_frohlich_coupling": 0.955, "electron_polaron_binding_meV": 24, "electron_polaron_mass_m_e": 0.43, "hole_frohlich_coupling": 0.954, "hole_polaron_binding_meV": 24, "hole_polaron_mass_m_e": 0.6, "mean_longitudinal_polar_phonon_meV": 25}, "ground_state": {"method": "r²SCAN+rVV10", "program": "dft", "energy_above_hull_meV_per_atom": 0, "magnetic_order": "none"}, "notes_on_the_results": {"notes": ["ε∞ is 6.84 and ε₀ is 12.3, and 1/ε∞ − 1/ε₀, as a mean over directions, is 0.0645. The longitudinal polar modes that screen most lie at about 25 meV.", "Electrons, at X: the conductivity mass is 0.35, and α uses ⟨√m⟩² = 0.40. Summed over the polar modes, α is 0.96, and with a mean phonon of 25 meV the length √(ħ/2mω) is 19.7 Å. The polaron is bound by 23.9 meV, and its mass is 0.43. With the band's anisotropy, the coupling is taken to add to the polaron's mass as α = 1.11 would in a round band. By direction and band, the masses run from about 0.25 to 1.3 or more, so one mass stands for them only roughly.", "Holes, at Γ: the conductivity mass is 0.51, and α uses ⟨√m⟩² = 0.40, over 3 bands. Summed over the polar modes, α is 0.95, and with a mean phonon of 25 meV the length √(ħ/2mω) is 19.7 Å. The polaron is bound by 23.9 meV, and its mass is 0.60. By direction and band, the masses run from about 0.12 to 0.62 or more, so one mass stands for them only roughly."]}, "run_times": {"this_property": ["r²SCAN+rVV10 finite-difference Γ-point phonons with their ground state (2 atoms, 6×6×6 k-mesh): 22 s on 4 vCPUs (AMD EPYC).", "r²SCAN DFPT permittivity and Born charges with their ground state (2 atoms, 6×6×6 k-mesh, 6×6×6 k-mesh for the field's response in a reduced basis, 10×10×10 k-mesh for the sum of the electric susceptibility): 32 s on 4 vCPUs (AMD EPYC).", "r²SCAN+rVV10 single point with band energies, 2 runs (2 atoms, 5×5×5 k-mesh): 4 s (bands at 56 k-points) and 4 s (bands at 49 k-points) on 4 vCPUs (AMD EPYC).", "Together these used 4.1 vCPU-minutes."]}}